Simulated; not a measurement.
{"formula": "C8H14ClGaN6S2", "space_group": "P-1", "property": "point defect", "of": {"defect": "S vacancy", "site": ["S", "2i", 0.1228, 0.6208, 0.97]}, "method": {"name": "HSE06 supercell at one k-point, with the atoms held where r²SCAN+rVV10 left them after a search in PBEsol, and corrected for its size", "program": "VASP 6.6.1, with our DFT code for the band gap and the permittivities, and pydefect 0.10.1 for the correction", "known_error": "Seven anion vacancies' levels were 0.5 eV from measured ones on average."}, "notes": ["VASP then ran HSE06 on one of the defect's structures and on the perfect cell, with the atoms held. Those are the states that were stable in r²SCAN or might become so, and the hybrid hasn't tested any other charge. The valence-band top is the perfect cell's highest level, moved by r²SCAN's step from its k-point to the true top, and the gap of 2.3 eV is HSE06's by our DFT code.", "Only the nearest neighbours are listed, so longer bonds may be left out."], "caution": "The crystal's structure or ground state is in some doubt; see the notes after the results.", "structure": {"cell": {"a": 7.432, "b": 8.3, "c": 12.78, "alpha": 71.93, "beta": 87.4, "gamma": 63.33}, "sites": [["Ga", "2i", 0.0586, 0.1718, 0.1995], ["C", "2i", 0.0292, 0.8267, 0.2345], ["C", "2i", 0.0585, 0.3017, 0.7665], ["C", "2i", 0.2068, 0.7694, 0.3089], ["C", "2i", 0.2396, 0.7585, 0.9803], ["C", "2i", 0.237, 0.1644, 0.5373], ["C", "2i", 0.3285, 0.5693, 0.3809], ["C", "2i", 0.4687, 0.0165, 0.3213], ["C", "2i", 0.4913, 0.7768, 0.0878], ["N", "2i", 0.0433, 1.0002, 0.8347], ["N", "2i", 0.1962, 0.9326, 0.913], ["N", "2i", 0.2557, 0.9044, 0.3017], ["N", "2i", 0.3672, 0.9997, 0.6288], ["N", "2i", 0.3829, 0.6809, 0.0655], ["N", "2i", 0.4246, 0.8716, 0.357], ["H", "2i", 0.0151, 0.561, 0.2983], ["H", "2i", 0.0483, 0.325, 0.8468], ["H", "2i", 0.123, 0.1344, 0.509], ["H", "2i", 0.1629, 0.2917, 0.5626], ["H", "2i", 0.2199, 0.2324, 0.7572], ["H", "2i", 0.2653, 0.5416, 0.4598], ["H", "2i", 0.3238, 0.1934, 0.4693], ["H", "2i", 0.3288, 0.8921, 0.6574], ["H", "2i", 0.3307, 0.4693, 0.3414], ["H", "2i", 0.3847, 0.9179, 0.0907], ["H", "2i", 0.4176, 0.3101, 0.8326], ["H", "2i", 0.4258, 0.5439, 0.1117], ["H", "2i", 0.41, 0.2062, 0.9762], ["H", "2i", 0.4825, 0.543, 0.399], ["S", "2i", 0.1228, 0.6208, 0.97], ["S", "2i", 0.3332, 0.229, 0.2114], ["Cl", "2i", 0.1532, 0.7201, 0.6782]], "relaxed_in": "r²SCAN+rVV10", "starting_structure": "a measured one from the Crystallography Open Database"}, "values": {"host_band_gap_eV": 2.27, "stable_charges": [0], "transition_levels": []}, "ground_state": {"method": "r²SCAN+rVV10", "program": "our DFT code", "energy_above_hull_meV_per_atom": 221, "magnetic_order": "none"}, "notes_on_the_results": {"notes": ["Charges from +2 to −2 were calculated, in a supercell of 192 atoms whose images lie 13.2 Å apart. There, at one mean-value k-point, away from Γ, VASP relaxed eight defect structures with PBEsol, and then, with r²SCAN+rVV10, the best at each charge that the defect held. A relaxation stops, often at its first step in the second functional, once it is predicted to gain under 4 meV more in the first or 8 meV in the second, and that gain is counted. One that runs out of steps may have up to 50 meV left. The size correction (after Kumagai and Oba) uses a static permittivity of 3.3 to 5.5 by axis. Of two sites it is on the one that is lowest at a charge of 0, by 0.17 eV in PBEsol. Its other charges were started only there, and on another site its levels may differ.", "The defect is neutral at every Fermi level, with no level found in the gap. No positive state was found to be stable in the gap. No negative state was found to be stable in the gap.", "Counting from the valence-band top, the study from r²SCAN+rVV10's energies, in the same gap, has no level in the gap.", "At a charge of 0, one H atom nearby moves 1.1 Å towards the site, and then has 1 C at 1.09 Å, while 3 other H atoms move 0.7 to 1.0 Å towards the site.", "The remaining notes are on the crystal's structure and ground state.", "Its volume ends 5% smaller than in the measured structure from which it began. The calculation leaves out thermal and zero-point expansion.", "In our tests on crystals of molecules, so narrow a gap in r²SCAN+rVV10 was typically 25 to 40% narrower than HSE06's, which may itself be too narrow."]}, "run_times": {"this_property": ["Our DFT code, r²SCAN single point, 2 runs (64 atoms): 10 s (18 k-points) and 33 s (75 k-points) on 16 vCPUs (Intel Xeon).", "Our DFT code, r²SCAN single point with band energies, 3 runs (64 atoms): from 30 s (18 k-points, bands at 38 k-points) to 63 s (18 k-points, bands at 95 k-points) on 16 vCPUs (Intel Xeon), summing to 2.2 min.", "Our DFT code, HSE06 single point with band energies (64 atoms, 18 k-points, bands at 2 k-points): 6.1 min on 32 vCPUs (Intel Xeon).", "Our DFT code, r²SCAN DFPT Γ-point phonons, permittivity and Born charges with their ground state (64 atoms, 24 k-points, further k-points of its own for the field's response): 3.7 min on 16 vCPUs (AMD EPYC).", "pydefect, finite-size charge corrections, 6 runs: 2 to 3 s each on 4 vCPUs (AMD EPYC), summing to 13 s.", "Its runs, timed or not, include those on the perfect crystal, and the semilocal search for the defect's structures."]}}